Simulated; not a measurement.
{"formula": "Sb", "space_group": "Pm-3m", "property": "electron–phonon coupling and superconductivity", "method": {"name": "An attempt at harmonic phonons and their coupling to the electrons by linear response in PBEsol, with spin–orbit coupling, and then at the isotropic Eliashberg equations, with an assumed μ* of 0.13, the conventional value (arXiv:cond-mat/9604124), which we take at the phonons' root mean square energy", "program": "dft"}, "notes": ["The second relaxation and the linear response have no dispersion forces.", "The second relaxation has no spin–orbit coupling.", "It's in PBEsol since we don't run r²SCAN's linear response with spin–orbit coupling.", "The remaining notes are on the crystal's structure and ground state.", "A measured crystal that otherwise matches it is reported with a distortion to a lower symmetry, which the calculated one lacks.", "A real form can lie above another if it is made at high pressure or temperature. DFT can also misrank two forms, as r²SCAN puts rutile above anatase, and hcp Co above bcc."], "caution": "Some of these results are doubtful; see the notes after them.", "values": {"electron_phonon_coupling_lambda": null, "superconducting_temperature_K": null}, "structure": {"cell": {"a": 3.072}, "sites": [["Sb", "1a", 0, 0, 0]], "relaxed_in": "r²SCAN+rVV10", "starting_structure": "a calculated one from the Materials Project"}, "measured": ["The measured resistivity is 39 μΩ cm, at 273 K, for the crystal whose published structure has space group R-3m (quoted by Wikipedia).", "A measured resistivity includes scattering by defects, and in a magnet by spins."], "ground_state": {"method": "r²SCAN+rVV10", "program": "dft", "energy_above_hull_meV_per_atom": 46, "magnetic_order": "none"}, "notes_on_the_results": {"notes": ["No value is given. In PBEsol it has an imaginary harmonic phonon, of 12.7i meV at q = (0.5, 0.5, 0.5) in the reciprocal axes of the cell that is given. The crystal may distort, or be held by its atoms' own motion, or the functional may be wrong. Over the three modes of that frequency, Sb has 100% of the atoms' mean square displacement. Of the mean square motion between Sb and its nearest neighbours (Sb), 33% is along the bonds and the rest across them. There were 2 runs, in which the phonons' mesh, the k-points and the Fermi surface's mesh stood for supercells of the following widths. At 15, 46 and 116 Å, some phonons came out imaginary between the calculated wavevectors, and λ was 0.68. At 17, 52 and 139 Å, a calculated phonon was imaginary, at 12.7i meV. The last run that gave numbers is the one at 15, 46 and 116 Å.", "The run's numbers follow all the same. They may be far off.", "The DFT code relaxed the crystal again in PBEsol, where its volume is 1.0% smaller. Linear response gave its harmonic phonons and their coupling to the electrons, with spin–orbit coupling, on a mesh that stands for a supercell 15 Å wide. The electrons' smearing of 0.4 eV, with which the phonons were calculated, can hide a weak charge-density wave. For the sums over the Fermi surface, the phonons and their coupling were interpolated onto a much denser mesh.", "Coupling: λ = 0.68, with 0.49 states per eV per atom at PBEsol's Fermi level. The phonons that couple have a logarithmic mean of 11.0 meV and a root mean square of 11.8 meV, so λ⟨ω²⟩ = 95 meV². That product goes inversely as the mass of the atoms that move, so it weighs light atoms most, and compares the strength of scattering only between crystals of like masses. The highest phonon is 17.1 meV.", "Phonons under 12.2 meV give half of λ. By wavevector, the 29% of the zone that couples most strongly gives half.", "Transition: the isotropic Eliashberg equations give 2.9 K with an assumed repulsion of μ* = 0.13 at the phonons' root mean square energy, 4.0 K with 0.10 and 2.0 K with 0.16. McMillan's formula gives 3.1 K, and Allen and Dynes's 3.2 K.", "The anisotropic equations, which let the gap vary over the Fermi surface as it can in a clean crystal, and follow the density of states away from the Fermi level, give 3.0 K. At a quarter of that temperature, the middle 90% of the states at the Fermi level have gaps of 0.40 to 0.55 meV, a spread of 34% of their mean.", "The coupling makes the electrons 1 + λ = 1.68 times as heavy, and with that their heat capacity over the temperature is γ = 1.96 mJ/(mol K²) per formula unit. The bands alone give a plasma energy of E = 10.5 eV and a Fermi speed of v = 1.56 × 10⁶ m/s, in the mean over directions. Without defects, the London penetration depth is then ħc√(1 + λ)/E = 24 nm. Mitrović's fit gives a superconducting gap of Δ = 0.45 meV for the isotropic transition, and so a coherence length of ħv/(πΔ(1 + λ)) = 435 nm.", "With an eighth of the points on the mesh for the Fermi surface, λ comes out within 1%, and the transition within 0.1 K. The full mesh's density of states is within 3% of the converged one. These numbers are from the run at 15, 46 and 116 Å. The phonons were calculated directly at none of the wavevectors that would double the primitive cell, so an instability there could be missed. The usual correction of the interpolated phonons, from a finer mesh of k-points, couldn't be had, so they are interpolated plainly, which can put λ a fifth or more off.", "The remaining notes are on the crystal's structure and ground state.", "Another structure of this formula, a measured one (COD 9009655) in space group R-3m, whose strongest bonds, judged by their lengths, form layers, lies 45 meV per atom below the crystal."], "on_the_method": {"known_error": "In our tests on 11 heavy superconductors it gave 0.4 to 3.4 times the measured transition temperatures, and typically 0.8 times. Those runs had passed the checks that this one failed."}}, "run_times": {"this_property": ["PBEsol single point (1 atom, 500 k-points): 3 s on 4 vCPUs (AMD EPYC).", "PBEsol relaxation, 2 runs (1 atom, 4 steps): 6 s (3,456 k-points) and 6 s (6,750 k-points) on 4 vCPUs (AMD EPYC).", "PBEsol+SOC DFPT electron–phonon coupling with its ground state, Boltzmann resistivity and Eliashberg equations (1 atom, 15×15×15 k-mesh, 5×5×5 q-mesh, 38×38×38 fine k- and q-mesh): 3.2 min on 60 vCPUs (Intel Xeon).", "PBEsol+SOC DFPT electron–phonon coupling with its ground state, Boltzmann resistivity and Eliashberg equations, stopped early after an imaginary phonon (1 atom, 3,456 k-points, 128-point q-mesh): 83 s on 60 vCPUs (Intel Xeon).", "Together these used 4.6 vCPU-hours."]}}